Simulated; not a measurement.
{"formula": "Sr2CaMoO6", "space_group": "P2_1/c", "property": "point defect", "of": {"defect": "O vacancy", "site": ["O", "4e", 0.3644, 0.2322, 0.0475]}, "method": {"name": "DD-RSH-CAM supercell at one k-point, with the atoms held where r²SCAN left them after a search in PBEsol, and corrected for its size", "program": "VASP 6.6.1, with our DFT code for the band gap and the permittivities, and pydefect 0.10.1 for the correction", "known_error": "Seven anion vacancies' levels were 0.2 eV from measured ones on average."}, "notes": ["The remaining notes are on the crystal's structure and ground state.", "The gap in r²SCAN is typically 20 to 30% too narrow, by our tests."], "caution": "Some of these results are doubtful; see the notes after them.", "values": {"host_band_gap_eV": 4.97, "stable_charges": [2, 1, 0], "further_charges_may_be_stable": true, "transition_levels": [{"charges": "+2/+1", "above_valence_band_eV": 3.76, "below_conduction_band_eV": 1.21}, {"charges": "+1/0", "above_valence_band_eV": null, "below_conduction_band_eV": null}]}, "structure": {"cell": {"a": 5.749, "b": 5.871, "c": 9.979, "beta": 124.98}, "sites": [["Sr", "4e", 0.2583, 0.044, 0.7486], ["Ca", "2a", 0, 0, 0], ["Mo", "2d", 0.5, 0, 0.5], ["O", "4e", 0.191, 0.0268, 0.2733], ["O", "4e", 0.2714, 0.687, 0.04], ["O", "4e", 0.3644, 0.2322, 0.0475]], "relaxed_in": "r²SCAN", "starting_structure": "a measured one from the Crystallography Open Database"}, "ground_state": {"method": "r²SCAN", "program": "our DFT code", "energy_above_hull_meV_per_atom": 0, "magnetic_order": "none"}, "notes_on_the_results": {"notes": ["Charges from +2 to 0 were calculated, in a supercell of 80 atoms whose images lie 11.5 Å apart. There, at one mean-value k-point, away from Γ, VASP relaxed eight defect structures with PBEsol, and then, with r²SCAN, the best at each charge that the defect held. A relaxation stops, often at its first step in the second functional, once it is predicted to gain under 4 meV more in the first or 8 meV in the second, and that gain is counted. One that runs out of steps may have up to 50 meV left. The size correction (after Kumagai and Oba) uses a static permittivity of 21 to 25 by axis. Of three sites it is on the one that is lowest at a charge of +2, by 0.00 and 0.07 eV in PBEsol. Its other charges were started only there, and on another site its levels may differ.", "VASP then ran DD-RSH-CAM on two of the defect's structures and on the perfect cell, with the atoms held. Those are the states that were stable in r²SCAN or might become so, and the hybrid hasn't tested any other charge. The valence-band top is the perfect cell's highest level, moved by r²SCAN's step from its k-point to the true top, and the gap of 5.0 eV is DD-RSH-CAM's by our DFT code. DD-RSH-CAM's share of exact exchange falls from 100% at short range to 23% at long range, which is the inverse of the crystal's electronic permittivity, and is half way between at 0.3 Å. Where a band edge is made of d levels whose shell isn't full, DD-RSH-CAM's gap can be far too wide: by 1 to 3 eV in the monoxides from MnO to NiO (Liu et al., 2020, J. Phys.: Condens. Matter 32, 015502). In our tests it is 0.7 eV too wide in TiO₂, whose shell is empty, and in LiCoO₂, whose cobalt has no moment, it is 6.5 eV where HSE06 gives 4.2.", "As the Fermi level rises through the gap, the defect's charge goes from +2 to +1, then 0. (+2/+1) lies 3.76 eV above the valence-band top and 1.21 eV below the conduction-band bottom. (+1/0) isn't settled: at a charge of 0, a further electron may well be held like the one before it, but this method can't show by how much. It isn't known whether the defect can turn negative.", "Counting from the valence-band top, the study from r²SCAN's energies, in HSE06's gap of 3.8 eV, has (+2/+1) at 2.65 eV; (+1/0) not settled. That puts (+2/+1) 1.13 eV below HSE06's conduction-band bottom. That study's energy at a charge of +1 isn't plain r²SCAN's, whose self-interaction tends to spread a carrier. The trapped electron's energy is taken from its orbital, as calculated in the same structure without that carrier.", "At a charge of +2, its nearest Mo (at first 1.93 Å away) moves about 0.25 Å outwards, and its nearest Ca (at first 2.31 Å away) moves about 0.05 Å outwards. At a charge of +1, with one unpaired electron and 86% of the atoms' spin on one Mo, its nearest Mo (at first 1.93 Å away) moves about 0.3 Å outwards, and its nearest Ca (at first 2.31 Å away) moves about 0.05 Å outwards.", "With self-interaction taken out, the study in r²SCAN traps an electron 1.13 eV from the conduction-band bottom, at a charge of +1. Methods can differ by half an eV or more on such a carrier, even on one structure."]}, "run_times": {"this_property": ["Our DFT code, r²SCAN DFPT permittivity and Born charges with their ground state (20 atoms, 60 k-points, further k-points of its own for the field's response): 25 s on 16 vCPUs (AMD EPYC).", "Our DFT code, RPA@r²SCAN dielectric matrix at one q-point with its ground state (20 atoms, 2 k-points, 1,151 empty bands, 150 eV screening cutoff): 25 s on 16 vCPUs (AMD EPYC).", "Our DFT code, DD-RSH-CAM single point (20 atoms, 36 k-points): 85 s on 16 vCPUs (AMD EPYC).", "Our DFT code, DD-RSH-CAM's screened stand-in single point with band energies (20 atoms, 36 k-points, bands at 6 k-points): 2.9 min on 16 vCPUs (AMD EPYC).", "Our DFT code, r²SCAN single point (20 atoms, 36 k-points): 19 s on 4 vCPUs (AMD EPYC).", "Our DFT code, HSE06 single point with band energies (20 atoms, 36 k-points, bands at 6 k-points): 3.0 min on 16 vCPUs (AMD EPYC).", "Our DFT code, r²SCAN single point with band energies (20 atoms, 64 k-points, bands at 4 k-points): 29 s on 4 vCPUs (AMD EPYC).", "Our DFT code, r²SCAN DFPT Γ-point phonons, permittivity and Born charges with their ground state (20 atoms, 60 k-points, further k-points of its own for the field's response): 63 s on 16 vCPUs (AMD EPYC).", "pydefect, finite-size charge corrections, 11 runs: 2 s each on 4 vCPUs (Intel Xeon), summing to 22 s.", "Its runs, timed or not, include those on the perfect crystal, and the semilocal search for the defect's structures."]}}